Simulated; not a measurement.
{"formula": "Mg7Pd2Ag", "space_group": "P3m1", "property": "optical response and colour of a metal", "method": {"name": "r²SCAN", "program": "dft", "known_error": "In our tests on 21 metals, its reflectance near 633 nm missed the measured one by 4 percentage points in the median, but by 19 to 28 in copper, TiN and AuAl₂, and in an earlier test by 38 in VN."}, "notes": ["The spectrum is that of independent particles, without local fields or spin–orbit coupling. The free electrons' damping isn't calculated, but taken as 0.1 eV. The transitions between bands are smeared by 0.1 eV, and their lifetimes, which would smooth peaks and dips, are left out.", "A reflectance is a flat surface's at normal incidence, and the colour is that of its mirror reflection in daylight. They and ε are means over polarisations. The film is free-standing and has that mean ε, and the sunlight is AM1.5G. The sphere is far smaller than the wavelength, and a value for a range is a mean over photon energy.", "The lowest plasmon is taken as the first energy at which ε₁ rises through zero with an ε₂ under 2, or under 5 if that zero is sharp. The strongest peak of energy loss can lie far higher. Over 8 eV ε₁ often grazes zero, so the plasmon can be many eV wide, and another zero could have counted. Its energy hasn't been tested against measurement."], "structure": {"cell": {"a": 4.605, "c": 11.001}, "sites": [["Mg", "1a", 0, 0, 0], ["Mg", "1a", 0, 0, 0.2585], ["Mg", "1a", 0, 0, 0.5301], ["Mg", "1b", "1/3", "2/3", 0.3686], ["Mg", "1b", "1/3", "2/3", 0.8514], ["Mg", "1c", "2/3", "1/3", 0.1394], ["Mg", "1c", "2/3", "1/3", 0.6928], ["Pd", "1a", 0, 0, 0.7657], ["Pd", "1b", "1/3", "2/3", 0.1149], ["Ag", "1c", "2/3", "1/3", 0.418]], "relaxed_in": "r²SCAN", "starting_structure": "a calculated one from the Alexandria database"}, "values": {"unscreened_plasma_energy_of_free_electrons_eV": 6.16, "least_unscreened_plasma_energy_over_polarisations_eV": 5.6, "polarisation_of_plasmon_and_onset": "across c", "lowest_plasmon_eV": 8.79, "interband_onset_eV": null, "reflectance_percent": {"450 nm": 70, "550 nm": 70, "633 nm": 86, "650 nm": 86}, "permittivity_at_633_nm": {"ε1": -16, "ε2": 5.5}, "interband_ε2": {"0.5 eV": 124, "0.75 eV": 45, "1 eV": 34, "1.25 eV": 19, "1.5 eV": 10, "2 eV": 4.8, "3 eV": 5.6, "5 eV": 1.9}, "plasmonic_quality_−ε1/ε2_at_633_nm": 2.9, "colour_CIELAB": {"L*": 89, "a*": 7, "b*": 4, "C*": 9}, "sunlight_absorbed_by_an_opaque_piece_percent": 18, "daylight_through_a_10_nm_film_percent": 43, "width_of_hyperbolic_range_eV": 0.0, "absorption_of_a_small_sphere_in_water_um2_per_um3": {"400 to 700 nm": 24, "700 to 1350 nm": 1.6}, "mean_interband_ε2_from_800_to_2500_nm": 37}, "ground_state": {"method": "r²SCAN", "program": "dft", "energy_above_hull_meV_per_atom": 98, "magnetic_order": "none"}, "notes_on_the_results": {"notes": ["The free electrons' plasma energy is 6.16 eV (6.4 across c and 5.6 along c). The plasmon is given for light polarised across c, where the crystal conducts best. With the transitions between bands, the lowest plasmon lies at 8.79 eV, where that polarisation's ε₁ rises through zero and ε₂, with the free electrons' part, is 1.1.", "Up to 8 eV, the mean ε₂ of the transitions between bands has a local peak of 7.2 at 2.6 eV. For light polarised across c, the ε₂ of the transitions between bands is already over 1 at 0.3 eV, the lowest energy that is looked at, so no onset is given. A clear window, in which it stays under 1 just above the plasmon, is looked for only where the plasmon lies under 5 eV.", "At 633 nm, depending on the polarisation, it reflects 84% across c and 88% along c, a contrast of 4 points.", "The absorption of a small sphere of it in water has no strong, clear peak between 0.5 and 5 eV, but rises to 247 μm² per μm³ by 5 eV. The sphere's plasmon needs ε₁ near −3.5 and a small ε₂."]}, "run_times": {"this_property": ["r²SCAN single point with independent-particle optics (10 atoms, 400 k-points, 134 bands, k·p interpolation between the k-points): 83 s on 4 vCPUs (Intel Xeon)."]}}